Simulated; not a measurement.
{"fragment": "SiH3OH", "formula": "SiH4O", "face": "Mo(110)", "about": "Part of a network of reactions for the thermal atomic layer deposition of Mo on itself. The slab was cut from the crystal at rev-vdW-DF2's lattice (a = 3.149 Å), and is 6.7 Å thick, with its lowest 50% of atoms held. In rev-vdW-DF2's tests of this slab with Cl, CO and an adatom, a finer k-mesh than the energies' moved an energy of adsorption by up to 0.03 eV (1.5%), a wider cell (where the site was the same) by 0.02 eV (0.8%), and more held layers by 0.02 eV (0.9%), where the percentages are of those energies' mean size. ", "method": "Plane-wave PAW DFT. rev-vdW-DF2 made the structures and vibrations, from starts that learned potentials proposed, and r²SCAN+rVV10, optB88-vdW and RPBE are single points on those structures. optB88-vdW is close kin to rev-vdW-DF2, so their agreement shows little, and RPBE has no dispersion, so it binds large fragments too weakly. A star marks what is adsorbed. Each fragment is alone in its cell on a clean face, where a film that grows is crowded and rough. Energies are electronic, with no zero-point energy unless they say so. The slab is Mo64, with its lowest 32 atoms held, in a cell of 1.12 nm² by 25 Å, with a dipole correction. Its k-mesh is 2×2 shifted for structures and 3×3 for energies, which are extrapolated from a Gaussian smearing of 0.2 eV. Each energy had a search for lower electronic states. rev-vdW-DF2's also tested for a magnet, and the other methods have spin only where it found one. Free molecules and solids were relaxed in rev-vdW-DF2 too, in cells and meshes of their own, and each method has one cutoff for them and the slab. Atoms count as bonded within 1.22 times the sum of their covalent radii plus 0.1 Å, and hollows of different stacking aren't told apart. Wavenumbers are with the slab held still, so by the reduced mass the stretch of a bond to one of its atoms is too low, by up to about half where that atom is much the lighter.", "search": "The learned potential PET-MAD relaxed 40 starts, which were made by bringing the free molecule down onto the face, and as that could put its centre on the slab, 24 more that were docked. It then tried 16 changes to the lowest. Another learned potential relaxed 96 more starts. DFT relaxed 3 of the proposed structures.", "known_errors": ["Against 9 binding energies of H, O and small molecules on Ru, Rh and Ir, derived from measurements, the mean absolute error was 0.33 eV (29% of the mean size) in rev-vdW-DF2, 0.49 (43%) in r²SCAN+rVV10, 0.33 (29%) in optB88-vdW and 0.29 (25%) in RPBE. In rev-vdW-DF2, all of them were too strong. RPBE's error is mostly that of NH₃ and two alkanes, which it binds too weakly or not at all. In rev-vdW-DF2, 7 differences between them of over 0.2 eV (0.61 on average) were 25% off, and 100% had the right sign. So rev-vdW-DF2 missed our pass mark (0.2 eV and 25%, with differences under 50% off and 85% right in sign). Trends between faces are barely tested. No measured case had a halogen, a precursor or a large ligand, or was on Mo or a compound.", "A random 75 early fragments were searched again, about three times as hard and from another seed. In rev-vdW-DF2 that found a state over 0.1 eV lower (3% of a mean formation energy) in 6 of them, by at most 0.8 eV. The larger ones among them had had about 50 to 65 starts on PET-MAD, where later ones have 112."], "first_starts_that_became_something_else_on_PET-MAD": {"SiH2OH* + H*": 34, "SiOH* + 3 H*": 3, "SiHOH* + 2 H*": 2}, "adsorption_energy_eV": {"reaction": "SiH3OH(g) → SiH3OH*", "rev-vdW-DF2": -2.58, "r²SCAN+rVV10": -2.93, "optB88-vdW": -2.4, "RPBE": -1.91, "range": "1.02 eV, 42% of their mean size (0.53 eV without RPBE)", "signs": "agree"}, "formation_energy_eV": {"reaction": "H2O(g) + SiH4(g) → SiH3OH* + H2(g)", "rev-vdW-DF2": -3.22, "r²SCAN+rVV10": -3.61, "optB88-vdW": -3.08, "RPBE": -2.42, "range": "1.19 eV, 39% of their mean size (0.53 eV without RPBE)", "signs": "agree"}, "desorption": {"about": "Whole, by detailed balance with an ideal gas, assuming that every collision sticks with no barrier, on 15 sites a nm². It may react sooner. The adsorbate's atoms vibrate harmonically on a rigid slab, with imaginary modes and those under 50 cm⁻¹ raised to that, which understates the entropy of what is loosely bound.", "°C": [200, 300, 400], "rev-vdW-DF2_zero_point_change_on_adsorbing_eV": -0.05, "free_energy_of_adsorption_at_10_Pa_eV": {"rev-vdW-DF2": [-1.36, -1.1, -0.84], "r²SCAN+rVV10": [-1.71, -1.45, -1.19], "optB88-vdW": [-1.17, -0.91, -0.65], "RPBE": [-0.69, -0.43, -0.17]}, "log10_rate_constant_per_s": {"rev-vdW-DF2": [-10.4, -5.6, -2.3], "r²SCAN+rVV10": [-14.1, -8.7, -4.9], "optB88-vdW": [-8.4, -4.0, -0.9], "RPBE": [-3.3, 0.3, 2.7], "range": [10.8, 9.0, 7.6], "range_without_RPBE": [5.7, 4.7, 4.0]}}, "in_rev-vdW-DF2": {"bonded": "Si to 3 Mo; H to 1 Mo (×3)", "bonds_to_the_slab_Å": {"Si3–Mo(s)": [2.5, 2.51, 2.62], "H4–Mo(s)": [1.81], "H5–Mo(s)": [1.85], "H6–Mo(s)": [1.82]}, "own_bonds_Å": {"O1–H2": 0.97, "O1–Si3": 1.65, "Si3–H4": 1.77, "Si3–H5": 1.71, "Si3–H6": 1.73}, "bader_charge_e": -0.66, "bader_charges_e": {"O1": -1.37, "H2": 0.57, "Si3": 1.69, "H4": -0.5, "H5": -0.54, "H6": -0.51}, "work_function_eV": {"clean": 4.84, "with_it": 4.67}, "d_band_centre_of_the_bonded_atoms_when_clean_eV": -0.21, "largest_move_of_a_slab_atom_Å": 0.12, "wavenumbers_cm-1": "94 103 222 236 270 272 356 393 593 806 883 887 1045 1079 1449 1559 1579 3723", "poses_and_their_eV_above_it_on_the_structures_mesh": [["Si to 3 Mo; H to 1 Mo (×3)", 0.0], ["O to 1 Mo; Si to 4 Mo; H to 1 Mo (×2)", 0.12]], "structure_Å": "O1 0.00 0.00 3.54; H2 -0.52 -0.68 4.00; Si3 0.19 -0.19 1.91; H4 -0.90 -1.59 1.81; H5 1.59 -1.18 1.90; H6 1.03 1.31 1.84; Mo(s) -1.16 -1.21 0.06; Mo(s) 1.70 -1.26 0.05; Mo(s) 0.69 1.41 0.05"}, "doubts": ["Some of these results are doubtful; see the notes after them."], "notes_on_the_results": {"doubts": ["In DFT 1 of its 3 starts didn't stay whole, and the lowest of those became SiH2OH* + H*, so this minimum may be a high and short-lived one, whose energy is no guide to how strongly the face binds it."]}, "run_times": ["a search for a fragment's poses with the learned potential PET-MAD (70 atoms): 191 s on 16 vCPUs (AMD EPYC).", "relaxations with a learned potential, and not DFT (70 atoms): 18 s on one shared H100.", "rev-vdW-DF2 relaxation of a slab, 4 runs (64 to 70 atoms): 29 to 146 s each on 16 vCPUs (AMD EPYC).", "rev-vdW-DF2 single point on a slab, with a search for lower electronic states, 3 runs (64 to 70 atoms): 20 to 281 s each on 16 vCPUs (AMD EPYC).", "r²SCAN+rVV10 single point on a slab, with a search for lower electronic states, 2 runs (64 to 70 atoms): 158 to 166 s each on 16 vCPUs (AMD EPYC).", "optB88-vdW single point on a slab, with a search for lower electronic states, 2 runs (64 to 70 atoms): 41 to 49 s each on 16 vCPUs (AMD EPYC).", "RPBE single point on a slab, with a search for lower electronic states, 2 runs (64 to 70 atoms): 38 to 45 s each on 16 vCPUs (AMD EPYC).", "rev-vdW-DF2 force constants of an adsorbate by finite differences in the DFT code (70 atoms): 456 s on 16 vCPUs (AMD EPYC)."]}